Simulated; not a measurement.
{"material": "amorphous SiO₂/largely crystalline HfO₂ with an oxide layer of 75% Sc and 25% Ta", "family": "dipole layers between amorphous silica and largely crystalline hafnia", "design": {"dopant": "Ta", "codopant": "Sc", "share": 75}, "added_cations_1e14_per_cm2": {"Sc": 5.44, "Ta": 1.81}, "method": "Learned potentials made this structure. NEP89 quenched the two films, and PET-MAD relaxed them, and then, with every mass set to 25 u, melted the middle of the stack at 5000 K, held it at 3200 K for 4.5 ps, cooled it to 1400 K in 9 ps and then to 100 K, and relaxed it. r²SCAN at 500 eV (PAW, Γ point, dipole correction) then relaxed it for up to 12 steps, towards 0.12 eV/Å. Atoms tagged 0 stayed where the potentials put them, and those tagged 2 moved as one body. The undoped stacks' and crystalline oxides' values were calculated beforehand in the DFT code, with the same PAW files. A threshold shift is the vacuum step of a blank, which is the same stack with a layer of HfO₂, less this stack's.", "check_against_measurements": "This method missed its check: for six elements, differences between mean shifts were 0.32 V off, where 0.25 was allowed and predicting no change gives 0.44. That supports a large change's direction, and not its size. The other quantities are unchecked. Measured with Sc alone, in other stacks: −0.05 V for a whole film of its oxide, with fixed charge taken out (Adachi et al., ECS Transactions 11(4), 157, 2007).", "limits": "There is no silicon channel, gate metal or fixed charge, and the layer was put at the interface by hand. The potentials have no explicit long-range electrostatics. PET-MAD's energies favour large dipoles more than r²SCAN's do, so it probably exaggerates differences between layers. The slab's free faces can set its gap. The melt's height is fixed by an assumed volume for each oxide, which the added thickness mostly repeats.", "note": "This is one small glass. Its step scatters from glass to glass by 0.6 to 1.2 V, depending on the layer, so only the mean of many is a prediction. A state's shares are as the DFT code divides it among the atoms, and another division would give other shares.", "zero_of_the_shifts": "The blank only adds HfO₂ to HfO₂, which should shift nothing, yet its vacuum step lies 0.26 ± 0.05 V from that of the stack with no layer, for an unknown cause. So the zero of these shifts is unsure by about that much, and those from the blank were mostly more negative than the measured ones. This layer's mean shift is negative from the blank and positive from the stack with no layer, so the calculation doesn't show which way it moves a threshold.", "threshold_shift_of_all_cells_V": {"mean": -0.131, "standard_error": 0.081, "cells": 126, "mean_from_the_stack_with_no_layer": 0.129}, "r2SCAN": {"vacuum_step_hafnia_less_silica_eV": -2.388, "slab_gap_eV": 3.735, "highest_filled_state_shares": {"O": 0.94, "Si": 0.03, "Hf": 0.0, "Ta": 0.0, "Sc": 0.03}, "lowest_empty_state_shares": {"O": 0.4, "Si": 0.0, "Hf": 0.6, "Ta": 0.0, "Sc": 0.0}, "threshold_shift_V": 1.023, "largest_force_left_eV_per_angstrom": 0.988, "dopants": {"Sc": {"effective_coordination_number": 5.06, "oxygen_bond_angstrom": 2.066, "share_of_its_oxygens_on_Si": 0.41, "share_of_its_oxygens_on_Hf": 0.45}, "Ta": {"effective_coordination_number": 4.39, "oxygen_bond_angstrom": 1.921, "share_of_its_oxygens_on_Si": 0.33, "share_of_its_oxygens_on_Hf": 0.44}}, "Si_O_Si_bridges": 41, "oxygens_on_one_Si": 14, "O_O_bonds": 0}, "structure_from_the_learned_potentials": {"cell_angstrom": [10.5, 10.5, 29.0], "elements": "O O O O O Si Si O Si Si Si Si O O O O O O Si O O O Si O Si Si O Si Si O O O O O O Si O O O O Si O O O O Si Si Si O O O Si Si Si O O O O O O O Si O O O Si O O Si Si O O Hf O O O Hf Hf O O O O Hf O O Hf O O Hf O Hf O O O Hf O O O O O Hf Hf O O O O O O O Hf O O O O O O O Hf Hf Hf Hf O O O O O Hf O O Hf Hf O O Hf Hf O O Hf Hf O Hf Hf O O O Ta O O Sc O Sc O Sc O O Sc Sc O O O O Sc O O O Ta", "tags": "0001110111010010110000111011001110100011000101001010110000100111100011111221121121211121112222111222211222222112111211222111222222121121121112211111111111111111111111", "positions_angstrom": [[0.65, 7.372, 8.777], [7.923, 1.244, 9.005], [8.606, 9.774, 5.992], [7.123, 7.085, 15.708], [3.168, 0.048, 11.125], [8.049, 6.657, 10.086], [7.054, 9.508, 6.435], [6.811, 6.895, 11.096], [8.132, 2.788, 9.37], [6.457, 6.01, 12.398], [3.577, 5.791, 7.367], [4.699, 0.586, 11.36], [9.646, 9.429, 8.3], [1.666, 3.479, 5.44], [9.149, 7.788, 10.257], [0.365, 2.667, 7.538], [10.4, 1.869, 13.697], [5.063, 8.779, 14.774], [6.63, 6.561, 7.17], [2.725, 1.775, 7.062], [2.504, 6.864, 6.768], [7.392, 6.573, 8.615], [0.903, 2.565, 12.651], [1.195, 1.648, 11.371], [5.934, 2.843, 14.795], [6.426, 0.661, 8.743], [5.44, 0.421, 9.942], [10.051, 4.3, 10.71], [10.016, 9.482, 6.732], [9.395, 3.806, 5.668], [9.552, 2.899, 10.102], [0.724, 4.885, 9.813], [5.122, 1.476, 14.931], [0.58, 0.2, 6.549], [8.596, 10.146, 10.958], [1.262, 1.297, 7.552], [8.175, 3.65, 7.981], [7.003, 2.709, 5.741], [6.987, 3.06, 10.525], [5.609, 4.717, 11.946], [0.353, 3.848, 6.392], [1.536, 0.612, 8.98], [5.041, 6.431, 7.459], [4.752, 2.209, 11.701], [3.737, 4.37, 6.622], [1.48, 6.805, 12.842], [5.783, 1.675, 6.05], [3.136, 2.977, 6.056], [8.766, 5.276, 10.589], [4.432, 2.27, 5.323], [5.652, 10.35, 12.414], [7.929, 3.869, 6.394], [1.614, 6.208, 9.694], [1.651, 0.324, 10.566], [6.676, 9.743, 8.008], [6.801, 7.912, 6.265], [5.627, 1.62, 7.685], [6.175, 0.134, 5.609], [7.732, 8.594, 13.904], [0.434, 5.36, 7.008], [0.163, 8.031, 6.315], [9.611, 9.323, 9.982], [0.598, 9.59, 10.678], [7.802, 5.712, 13.26], [1.679, 8.277, 13.585], [0.928, 6.899, 7.221], [2.892, 5.455, 8.799], [7.207, 5.324, 6.283], [6.045, 3.175, 11.846], [6.325, 7.854, 14.468], [1.821, 6.799, 11.207], [0.18, 3.958, 12.167], [1.374, 10.322, 19.518], [1.446, 0.131, 21.664], [10.19, 8.236, 23.674], [10.177, 6.219, 19.901], [6.828, 8.044, 17.684], [3.193, 1.548, 22.147], [1.126, 3.524, 18.846], [10.181, 9.051, 19.77], [6.695, 0.178, 23.618], [6.687, 9.69, 16.496], [10.191, 6.796, 22.15], [3.128, 9.289, 19.782], [6.799, 2.829, 13.314], [8.266, 5.301, 19.529], [4.942, 7.911, 21.86], [8.394, 1.097, 17.964], [4.768, 10.313, 15.881], [2.812, 7.728, 16.177], [4.943, 9.384, 23.249], [8.454, 5.383, 21.664], [3.193, 0.179, 23.62], [8.44, 7.909, 21.862], [2.941, 2.549, 18.184], [10.153, 7.636, 15.815], [8.702, 3.584, 18.66], [6.689, 8.237, 23.677], [4.942, 2.662, 21.857], [6.694, 5.427, 23.619], [4.943, 4.134, 23.247], [1.616, 5.256, 19.569], [8.737, 9.053, 17.74], [10.196, 5.428, 23.624], [3.193, 5.429, 23.622], [3.194, 8.239, 23.674], [8.454, 0.131, 21.664], [1.445, 5.381, 21.665], [10.195, 0.177, 23.622], [10.216, 7.673, 18.196], [10.174, 1.147, 19.989], [8.443, 2.66, 21.862], [6.607, 9.306, 19.34], [2.6, 3.001, 16.277], [4.367, 9.558, 17.725], [1.442, 7.909, 21.863], [5.024, 6.949, 18.046], [3.121, 7.919, 18.186], [3.191, 6.799, 22.149], [6.69, 6.798, 22.15], [1.443, 9.384, 23.249], [3.198, 6.629, 20.014], [6.69, 1.329, 19.951], [8.159, 0.706, 14.395], [4.948, 0.135, 21.664], [10.195, 2.987, 23.671], [8.443, 9.383, 23.249], [6.691, 2.988, 23.673], [1.446, 2.66, 21.86], [1.445, 4.133, 23.249], [8.453, 10.301, 19.503], [3.195, 2.987, 23.674], [6.731, 6.567, 20.091], [4.995, 5.584, 19.545], [6.692, 1.55, 22.148], [2.192, 2.722, 13.627], [10.358, 6.616, 13.163], [8.446, 4.133, 23.248], [4.863, 0.083, 19.473], [1.486, 1.115, 17.935], [6.916, 2.477, 18.133], [10.194, 1.546, 22.147], [4.944, 5.384, 21.663], [3.185, 1.352, 19.976], [6.368, 4.232, 19.018], [9.08, 6.395, 14.539], [4.988, 4.12, 14.787], [1.311, 9.007, 17.812], [8.89, 2.635, 14.804], [8.378, 6.6, 18.028], [10.172, 2.271, 18.2], [5.588, 6.889, 13.403], [1.274, 1.514, 15.382], [1.469, 6.489, 18.059], [10.163, 2.353, 16.233], [8.637, 9.79, 15.658], [3.059, 4.207, 14.642], [2.319, 5.707, 13.631], [0.145, 10.207, 15.498], [7.051, 2.884, 16.025], [9.404, 4.763, 15.156], [7.596, 10.252, 12.656], [4.933, 1.654, 17.97], [3.504, 4.277, 19.085], [2.692, 10.373, 15.407], [1.521, 8.818, 15.39]]}, "structure_after_r2SCAN": {"cell_angstrom": [10.5, 10.5, 29.0], "elements": "O O O O O Si Si O Si Si Si Si O O O O O O Si O O O Si O Si Si O Si Si O O O O O O Si O O O O Si O O O O Si Si Si O O O Si Si Si O O O O O O O Si O O O Si O O Si Si O O Hf O O O Hf Hf O O O O Hf O O Hf O O Hf O Hf O O O Hf O O O O O Hf Hf O O O O O O O Hf O O O O O O O Hf Hf Hf Hf O O O O O Hf O O Hf Hf O O Hf Hf O O Hf Hf O Hf Hf O O O Ta O O Sc O Sc O Sc O O Sc Sc O O O O Sc O O O Ta", "tags": "0001110111010010110000111011001110100011000101001010110000100111100011111221121121211121112222111222211222222112111211222111222222121121121112211111111111111111111111", "positions_angstrom": [[0.65, 7.372, 8.777], [7.923, 1.244, 9.005], [8.606, 9.774, 5.992], [6.624, 7.113, 15.546], [3.1, -0.005, 11.107], [7.99, 6.667, 10.093], [7.054, 9.508, 6.435], [6.684, 6.932, 11.012], [8.083, 2.792, 9.356], [6.163, 6.015, 12.226], [3.577, 5.791, 7.367], [4.619, 0.559, 11.296], [9.646, 9.429, 8.3], [1.666, 3.479, 5.44], [9.116, 7.769, 10.263], [0.365, 2.667, 7.538], [10.16, 1.888, 13.53], [4.807, 8.866, 14.571], [6.63, 6.561, 7.17], [2.725, 1.775, 7.062], [2.504, 6.864, 6.768], [7.392, 6.573, 8.615], [0.762, 2.547, 12.553], [1.101, 1.617, 11.31], [5.594, 2.853, 14.644], [6.426, 0.661, 8.743], [5.404, 0.381, 9.906], [9.984, 4.325, 10.661], [10.016, 9.482, 6.732], [9.395, 3.806, 5.668], [9.478, 2.904, 10.123], [0.644, 4.88, 9.732], [4.733, 1.504, 14.67], [0.58, 0.2, 6.549], [8.54, 10.132, 10.889], [1.262, 1.297, 7.552], [8.175, 3.65, 7.981], [7.003, 2.709, 5.741], [6.898, 3.066, 10.467], [5.346, 4.728, 11.696], [0.353, 3.848, 6.392], [1.536, 0.612, 8.98], [5.041, 6.431, 7.459], [4.613, 2.191, 11.569], [3.737, 4.37, 6.622], [1.236, 6.749, 12.749], [5.783, 1.675, 6.05], [3.136, 2.977, 6.056], [8.683, 5.281, 10.604], [4.432, 2.27, 5.323], [5.551, 10.346, 12.371], [7.929, 3.869, 6.394], [1.581, 6.177, 9.654], [1.597, 0.285, 10.545], [6.676, 9.743, 8.008], [6.801, 7.912, 6.265], [5.627, 1.62, 7.685], [6.175, 0.134, 5.609], [7.46, 8.358, 13.6], [0.434, 5.36, 7.008], [0.163, 8.031, 6.315], [9.575, 9.301, 9.96], [0.553, 9.554, 10.667], [7.452, 5.651, 13.151], [1.385, 8.227, 13.465], [0.928, 6.899, 7.221], [2.892, 5.455, 8.799], [7.207, 5.324, 6.283], [5.861, 3.201, 11.701], [5.993, 7.855, 14.207], [1.743, 6.737, 11.18], [0.14, 3.989, 12.106], [0.992, 10.121, 19.244], [1.046, -0.101, 21.411], [9.79, 8.004, 23.422], [9.785, 6.032, 19.65], [6.269, 8.115, 17.3], [2.793, 1.315, 21.895], [0.73, 3.334, 18.691], [9.805, 8.841, 19.499], [6.295, -0.054, 23.366], [6.358, 9.907, 16.312], [9.791, 6.564, 21.898], [2.787, 9.127, 19.422], [6.538, 2.956, 13.235], [7.862, 5.161, 19.241], [4.542, 7.678, 21.608], [8.063, 0.894, 17.764], [4.422, 10.377, 15.684], [2.52, 7.578, 15.937], [4.543, 9.152, 22.996], [8.054, 5.15, 21.412], [2.792, -0.054, 23.368], [8.039, 7.676, 21.61], [2.543, 2.364, 18.018], [9.965, 7.444, 15.65], [8.278, 3.37, 18.475], [6.289, 8.004, 23.424], [4.542, 2.43, 21.604], [6.294, 5.195, 23.367], [4.543, 3.901, 22.995], [1.217, 5.097, 19.32], [8.304, 8.888, 17.494], [9.795, 5.195, 23.372], [2.793, 5.196, 23.369], [2.793, 8.006, 23.422], [8.054, -0.102, 21.412], [1.045, 5.148, 21.412], [9.795, -0.056, 23.369], [9.792, 7.458, 17.873], [9.786, 0.936, 19.755], [8.043, 2.427, 21.609], [6.258, 9.129, 19.194], [2.144, 2.916, 16.164], [4.288, 9.182, 17.463], [1.042, 7.677, 21.611], [4.634, 6.707, 17.79], [2.781, 7.686, 17.905], [2.791, 6.566, 21.897], [6.29, 6.566, 21.898], [1.043, 9.151, 22.997], [2.801, 6.45, 19.764], [6.27, 1.162, 19.69], [7.859, 0.77, 14.171], [4.547, -0.097, 21.411], [9.794, 2.754, 23.419], [8.043, 9.15, 22.997], [6.291, 2.756, 23.421], [1.045, 2.427, 21.608], [1.045, 3.9, 22.996], [8.102, 10.042, 19.302], [2.795, 2.755, 23.421], [6.326, 6.343, 19.869], [4.609, 5.389, 19.283], [6.292, 1.317, 21.896], [2.009, 2.613, 13.58], [10.08, 6.586, 12.946], [8.046, 3.9, 22.996], [4.518, -0.149, 19.216], [1.063, 0.953, 17.707], [6.536, 2.311, 17.919], [9.794, 1.314, 21.895], [4.544, 5.151, 21.41], [2.792, 1.14, 19.749], [5.949, 4.039, 18.714], [8.801, 6.401, 14.308], [4.672, 4.144, 14.741], [0.944, 8.834, 17.552], [8.548, 2.71, 14.45], [8.013, 6.412, 17.762], [9.788, 2.138, 18.032], [5.211, 6.872, 13.18], [0.898, 1.41, 15.234], [1.087, 6.298, 17.79], [9.585, 2.034, 16.026], [8.354, 10.484, 15.938], [2.733, 4.154, 14.603], [1.974, 5.644, 13.621], [-0.195, 10.092, 15.312], [6.703, 2.765, 15.879], [9.116, 4.752, 14.941], [7.489, 10.108, 12.556], [4.486, 1.364, 17.67], [3.094, 4.096, 18.863], [2.351, 10.296, 15.36], [1.168, 8.708, 15.274]]}, "run_times": ["melt and quench of 2 cells with the learned potential PET-MAD, 64 runs (166 atoms): 2,144 to 5,477 s each on 4 vCPUs (AMD EPYC, Intel Xeon).", "r²SCAN relaxation, 127 runs (166 atoms): 121 to 1,001 s each on 16 vCPUs (AMD EPYC, Intel Xeon).", "HSE06 single point, 4 runs (166 atoms): 422 to 528 s each on 16 vCPUs (AMD EPYC)."]}